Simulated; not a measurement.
{"formula": "Li6NI2Br", "space_group": "I4/m", "property": "Bader charges", "method": {"name": "r²SCAN, with Bader's analysis of the density", "program": "our DFT code", "known_error": "In our tests on over 100 crystals, our DFT code's and VASP's mean charges of an element differed by 0.01 e in the median, and by about 0.3 e at most, in perchlorates, where our DFT code's match a calculation with all the electrons."}, "notes": ["A Bader charge is not an oxidation state: in a salt it's usually smaller, and in an alloy it also counts how the atoms share the space.", "Our own script averages the atoms' charges, and gives any maximum of the density on a bond between two like atoms of a non-metal or metalloid to those atoms.", "The values leave out spin–orbit coupling.", "The remaining notes are on the crystal's structure and ground state.", "The gap in r²SCAN is typically 20 to 30% too narrow, by our tests."], "caution": "The crystal's structure or ground state is in some doubt; see the notes after the results.", "values": {"mean_charges_e": {"Li": 0.89, "N": -2.49, "I": -0.95, "Br": -0.95}, "mean_basin_volumes_Å3": {"Li": 4.0, "N": 29.3, "I": 52.0, "Br": 40.5}}, "structure": {"cell": {"a": 6.525, "c": 9.29}, "sites": [["Li", "4e", 0, 0, 0.2071], ["Li", "8h", 0.147, 0.2558, 0], ["N", "2a", 0, 0, 0], ["I", "4d", 0, 0.5, 0.25], ["Br", "2b", 0, 0, 0.5]], "relaxed_in": "r²SCAN", "starting_structure": "a calculated one, made by putting other elements into a structure from the Materials Project or the Crystallography Open Database and relaxing it with the learned potential PET-OMat"}, "ground_state": {"method": "r²SCAN", "program": "our DFT code", "energy_above_hull_meV_per_atom": 10, "magnetic_order": "none"}, "notes_on_the_results": {"notes": ["The remaining notes are on the crystal's structure and ground state.", "The crystal's relaxation began in space group C2/m with 10 atoms in the primitive cell, and ended within 0.03 Å of the higher symmetry of space group I4/m.", "The competing phase LiI in space group P6_3mc has its ions in tetrahedra, and isn't the usual form, which is rock salt."]}, "run_times": {"this_property": ["Our DFT code, r²SCAN single point with Bader charges (10 atoms, 192 k-points): 24 s on 4 vCPUs (Intel Xeon)."]}}